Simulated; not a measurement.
{"formula": "Pt2Cu2Au3", "space_group": "P-1", "property": "Bader charges", "method": {"name": "r²SCAN, with Bader's analysis of the density", "program": "our DFT code", "known_error": "In our tests on over 100 crystals, our DFT code's and VASP's mean charges of an element differed by 0.01 e in the median, and by about 0.3 e at most, in perchlorates, where our DFT code's match a calculation with all the electrons."}, "notes": ["A Bader charge is not an oxidation state: in a salt it's usually smaller, and in an alloy it also counts how the atoms share the space.", "Our own script averages the atoms' charges, and gives any maximum of the density on a bond between two like atoms of a non-metal or metalloid to those atoms.", "Electrons between the atoms, as in an electride, count as an atom's unless the density has a maximum there.", "The values leave out spin–orbit coupling."], "structure": {"cell": {"a": 4.781, "b": 4.825, "c": 4.858, "alpha": 98.63, "beta": 99.35, "gamma": 99.63}, "sites": [["Pt", "2i", 0.2814, 0.1459, 0.5647], ["Cu", "2i", 0.1487, 0.5827, 0.3004], ["Au", "1a", 0, 0, 0], ["Au", "2i", 0.4137, 0.7011, 0.8512]], "relaxed_in": "r²SCAN", "starting_structure": "a calculated one from the Alexandria database"}, "values": {"mean_charges_e": {"Pt": -0.24, "Cu": 0.41, "Au": -0.11}, "mean_basin_volumes_Å3": {"Pt": 17.1, "Cu": 11.1, "Au": 17.0}}, "ground_state": {"method": "r²SCAN", "program": "our DFT code", "energy_above_hull_meV_per_atom": 79, "magnetic_order": "none"}, "run_times": {"this_property": ["Our DFT code, r²SCAN single point with Bader charges (7 atoms, 910 k-points): 26 s on 16 vCPUs (AMD EPYC)."]}}